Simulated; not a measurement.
{"formula": "MgCoIn2", "space_group": "Cmcm", "property": "orbital make-up of the electronic states", "method": {"name": "r²SCAN, with Löwdin's projections of the states", "program": "our DFT code", "known_error": "In our tests on 61 crystals, our DFT code and VASP agreed within 0.05 eV on a centre and 1 point on a share nine times in ten, but another choice of orbitals often changes a share by 10 to 60% of itself, and typically moves a centre by 0.1 eV, or by 0.3 for an early metal's d and 0.7 for a metal's p."}, "notes": ["Our DFT code projects the states on free atoms' orbitals, made orthogonal by Löwdin's method, and our own script averages over energy, so counts and shares are approximate.", "A shell's centre is the mean energy of the middle 80% of its filled states, over all its element's atoms, and its marks are the means around their 10% and 90% points. Its count includes its share of the bonds, so a formally empty shell has one too.", "Energies are from the Fermi level, and states are counted down to −12 eV, or −17 for In 5s and In 5p. A shell may have gaps between its marks, so its centre is a mean and needn't be a level. Weight in a distant band can pull a mark far out, and the centre too.", "Densities of states are of both spins, and are converged to about 5%, except beside narrow peaks and in dips. Those at the Fermi level are averaged over about 0.1 eV, so beside a steep edge they take in its tail.", "The rest of the states lies in shells that aren't named, such as most elements' outer s, or in no orbital, as between the atoms. Most metals' empty p shells aren't projected on, so their neighbours' counts and shares take in part of that weight.", "These states are calculated without spin–orbit coupling, which would split In 5p.", "The remaining notes are on the crystal's structure and ground state.", "r²SCAN puts the magnetic metals Cr, Fe and Co too low in energy beside many of their compounds, so one that has been made can seem unstable, most of all where that element is among its competing phases.", "r²SCAN can give a metal moments that are too large, or that the real one lacks, and can choose the wrong order."], "structure": {"cell": {"a": 3.512, "b": 10.184, "c": 8.54}, "sites": [["Mg", "4c", 0, 0.059, 0.25], ["Co", "4c", 0, 0.7654, 0.25], ["In", "8f", 0, 0.3606, 0.0487]], "relaxed_in": "r²SCAN", "starting_structure": "a calculated one from the Alexandria database"}, "values": {"filled_shells": {"Co 3d": {"electrons_per_atom": 8.0, "centre_eV": -1.74, "lower_mark_eV": -3.0, "upper_mark_eV": -0.7}, "In 5s": {"electrons_per_atom": 1.2, "centre_eV": -5.62, "lower_mark_eV": -8.9, "upper_mark_eV": -1.6}, "In 5p": {"electrons_per_atom": 2.5, "centre_eV": -3.26, "lower_mark_eV": -7.3, "upper_mark_eV": -0.6}}, "states_at_the_fermi_level_per_eV_per_atom": 0.29, "mean_states_per_eV_per_atom_in_ranges_from_the_fermi_level": {"−1.5 to 0 eV": 0.85, "−0.3 to 0 eV": 0.37, "0 to 0.3 eV": 0.28, "0 to 1.5 eV": 0.37}, "shares_at_the_fermi_level_percent": {"In 5p": 46, "Co 3d": 34, "In 5s": 7, "the rest": 13}, "states_at_the_fermi_level_per_eV_per_atom_of_its_element": {"Co 3d": 0.4, "In 5s": 0.044, "In 5p": 0.27}}, "ground_state": {"method": "r²SCAN", "program": "our DFT code", "energy_above_hull_meV_per_atom": 85, "magnetic_order": "ferromagnetic"}, "notes_on_the_results": {"notes": ["Within 1.5 eV of the Fermi level the density of states, per eV and atom and averaged over about 0.1 eV, is highest (1.69) at −0.95 eV. It stays above half of that from −1.33 to −0.73 eV. Within 1.5 eV of the Fermi level it is lowest (0.28) at +0.10 eV."]}, "run_times": {"this_property": ["Our DFT code, r²SCAN single point with density of states (8 atoms, 484 k-points, 3,200-point k-mesh for the density of states, spin-polarised): 65 s on 16 vCPUs (AMD EPYC)."]}}